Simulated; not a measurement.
{"formula": "Sc5Co4Ir", "space_group": "P4/mmm", "property": "altermagnetism and spin splitting", "method": {"name": "r²SCAN", "program": "dft", "known_error": "Its classing of a given order agreed with a second analysis for all 137 antiferromagnets in our tests, so it is as sure as the calculated order and structure."}, "notes": ["The values leave out spin–orbit coupling.", "The remaining notes are on the crystal's structure and ground state.", "r²SCAN puts the magnetic metals Cr, Fe and Co too low in energy beside many of their compounds, so one that has been made can seem unstable, most of all where that element is among its competing phases.", "r²SCAN can give a metal moments that are too large, or that the real one lacks, and can choose the wrong order."], "caution": "The crystal's structure or ground state is in some doubt; see the notes after the results.", "structure": {"cell": {"a": 3.171, "c": 15.606}, "sites": [["Sc", "1a", 0, 0, 0], ["Sc", "2g", 0, 0, 0.1978], ["Sc", "2g", 0, 0, 0.3957], ["Co", "2h", 0.5, 0.5, 0.0987], ["Co", "2h", 0.5, 0.5, 0.2963], ["Ir", "1d", 0.5, 0.5, 0.5]], "relaxed_in": "r²SCAN", "starting_structure": "a calculated one from the Alexandria database"}, "values": {"is_altermagnet": false, "largest_spin_moment_within_a_sphere_μB": 1.22}, "ground_state": {"method": "r²SCAN", "program": "dft", "energy_above_hull_meV_per_atom": 15, "magnetic_order": "antiferromagnetic"}, "notes_on_the_results": {"notes": ["In the calculated order, spins are opposed in all of the Co1–Co1 pairs at 3.08 Å and in all of the Co1–Co2 pairs at 3.08 Å. An element's sites are numbered as they come in the structure. The real crystal's pattern can be another.", "It isn't an altermagnet, since a translation takes one spin's atoms to the other's, which makes the two spins' bands the same at every k-point. None of the orders that were searched is one.", "The remaining notes are on the crystal's structure and ground state.", "Against the structure on which the magnetic orders were first compared, the lowest one's relaxation strains the crystal by up to 1.6%."]}}